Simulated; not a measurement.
{"property": "adsorption energy", "adsorbate": "HNMe2", "adsorbate_name": "dimethylamine", "adsorbate_formula": "C2H7N", "surface": "α-quartz SiO₂(0001) with 9.7 geminal silanols per nm²", "series": ["Adsorption of ammonia and the methylamines on α-quartz SiO₂(0001) with 9.7 geminal silanols per nm², changing the number of methyl groups", "Adsorption of the secondary amines on α-quartz SiO₂(0001) with 9.7 geminal silanols per nm², changing the alkyl groups", "Adsorption of HNMe2 on hydroxylated SiO₂, changing its form and face", "Adsorption of HNMe2 on α-quartz SiO₂(0001), changing how the surface is ended"], "definition": "The energy of the slab with one adsorbate, less those of the relaxed clean slab and the free adsorbate, so that a negative one means binding. It has no zero-point, thermal or spin–orbit term.", "method": "Plane-wave PAW DFT, with a dipole correction and Gaussian smearing of 0.01 eV, extrapolated to none. r²SCAN+rVV10 relaxed the slabs at a cutoff of 570 eV with the Γ point. rev-vdW-DF2, RPBE-D3, HSE06-D3 and ωB97M-V are self-consistent single points on those structures, at 510 eV (570 for ωB97M-V). D3 is the dftd3 library's, with zero damping for RPBE and Becke–Johnson damping for HSE06. The free adsorbate is in a box, at Γ, relaxed from a conformer that the learned potential OrbMol chose. The DFT code's cutoffs are the middle of a smooth edge, and its single points have its search for lower electronic states. The slab's runs have no spin, and that with the adsorbate was tested for a magnetic state.", "slab": "The slab was cut from the bulk crystal, with five planes of Si. Its lowest layers are held at the bulk's places, and their cut bonds are capped with OH. Its top was annealed with the learned potential PET-MAD-S 1.6, and r²SCAN+rVV10 then chose among several forms. Its cell has 35 Si, 84 O and 28 H, and one adsorbate on one side, which is 0.70 per nm².", "search": "The learned potential PET-MAD with D3 proposed poses from 80 starts and 48 further moves. DFT took a few steps in 10 trials, and went on to relax 3. The search was for the whole molecule, and didn't look for its reactions, whose products may lie much lower. Starts were put in contact, so a barrier may lie between the gas and a structure here.", "known_errors": "Against 14 measured energies of small molecules on hydroxylated silica, r²SCAN+rVV10 failed our check. It missed them by 0.51 eV on average (95% of their mean), mostly binding too strongly, and changes between like cases by 0.30 eV (326%). The other methods' errors in the energies were 83% in rev-vdW-DF2, 78% in RPBE-D3, 101% in HSE06-D3 and 93% in ωB97M-V. All but one of those cases set a powder against the best site of a small patch of glass, which has deep hollows and strained Si. They leave out additions across a Si–O bond, by a rule made after the first results. On quartz, the one crystal, r²SCAN+rVV10's error was 5%. In 76 adsorptions of molecules on silicon and, less often, its oxide and nitride, mostly weak ones, the mean differences from our values corrected to CCSD(T) were 8% (0.05 eV) for r²SCAN+rVV10, 10% for rev-vdW-DF2, 12% for ωB97M-V, 15% for RPBE-D3 and 17% for HSE06-D3. In 70 random cases, two searches that were at least as thorough as this one differed by over 0.05 eV in five (by up to 1.2 eV, or about 50%), and in a sixth only one of them found a minimum with the molecule whole. So a lower structure is missed in a few per cent or more. In 25 cases, 1.3 to 2 times the area moved the energy by 0.02 eV on average (1%), and 0.19 at most. In 27 cases on nine crystalline faces, a slab half as thick again moved it by 0.01 eV on average (1%) and 0.08 at most, but on rutile TiO₂(110) the thickness moved it by up to 0.3 eV (12%).", "adsorption_energy_eV": {"r²SCAN+rVV10": -0.81, "rev-vdW-DF2": -0.82, "RPBE-D3": -0.72, "HSE06-D3": -0.79, "ωB97M-V": -0.64}, "agreement": "The 5 functionals agree on the sign. They span 0.18 eV, or 22% of r²SCAN+rVV10's value.", "log10_of_the_desorption_rate_per_s": {"about": "Only an estimate, which takes the binding energy for the barrier. Its prefactor of 1e16 per second is assumed, and could be off by two or three powers of ten. Each 0.1 eV of error in the energy is about another, and r²SCAN+rVV10 mostly binds too strongly, so the true rate is probably higher, and may lie outside the range. A reaction may come first.", "150 °C": {"r²SCAN+rVV10": 6, "range_over_the_functionals": [6, 8]}, "300 °C": {"r²SCAN+rVV10": 9, "range_over_the_functionals": [9, 10]}}, "in_r²SCAN+rVV10": {"geometry": {"about": "A bond here is a distance within 0.4 Å of the sum of two covalent radii, or 0.3 Å with H.", "binding": "Its N is bonded to 1 H of the surface. It donates 2 hydrogen bonds.", "bonds_to_the_surface": {"adsorbate N (which had bonds to 2 C and 1 H) to surface H (which had bonds to 1 O)": {"ang": [1.18], "bond_index_ICOBI": [0.53]}}, "hydrogen_bonds_ang": [{"adsorbate N–H···O": 1.31}, {"adsorbate N–H···O": 1.83}], "height_of_its_lowest_N_over_the_outermost_O_ang": 1.89, "its_most_changed_bonds_free_and_adsorbed_ang": {"C–N": [[1.452, 1.471], [1.452, 1.468]], "N–H": [[1.012, 1.027]], "C–H": [[1.103, 1.091], [1.103, 1.091], [1.092, 1.089], [1.092, 1.089]]}, "angles_free_and_adsorbed_deg": {"at its bonded N": [[109.4, 109.4, 112.1], [109.5, 110.9, 114.2]]}, "largest_move_in_the_slab_but_for_H_ang": {"O": 0.46}, "shortest_distance_to_its_periodic_images_ang": 9.18}, "parts_of_the_energy_eV": {"straining_the_slab": 2.03, "straining_the_adsorbate": 0.05, "joining_the_two_in_those_shapes": -2.89}, "rVV10's_term_within_the_whole_eV": -0.19, "bader_charges_e": {"net_on_the_adsorbate's_atoms": 0.23, "at_its_closest_bonds_before_and_after": {"adsorbate N (which had bonds to 2 C and 1 H)": [-1.03, -1.12], "surface H (which had bonds to 1 O)": [0.64, 0.58]}}, "dipole_of_the_free_adsorbate_debye": 0.97, "shift_of_the_vacuum_level_on_adsorption_eV": -0.94, "other_relaxed_structures": [{"binding": "No atom of it is within bonding distance of the surface. It donates 1 hydrogen bond and accepts 1 hydrogen bond.", "energy_from_the_same_zero_eV": -0.81}, {"binding": "No atom of it is within bonding distance of the surface. It accepts 1 hydrogen bond.", "energy_from_the_same_zero_eV": -0.71}], "structure": {"about": "In Å, from the slab's nearest atom, with z along the outward normal.", "cell_ang": [[12.878, 0.0, 0.0], [-6.439, 11.153, 0.0], [0.0, 0.0, 30.0]], "adsorbate": ["C -0.79 0.52 1.95", "N -0.77 -0.39 0.80", "C -0.44 -1.78 1.13", "H -1.04 1.52 1.61", "H -1.52 0.19 2.70", "H 0.21 0.54 2.40", "H -1.67 -0.35 0.29", "H -0.48 -2.37 0.21", "H -1.16 -2.19 1.85", "H 0.56 -1.83 1.54"], "nearest_atoms_of_the_slab": ["H 0.00 0.00 0.00", "O -2.81 -0.32 -1.14", "H -3.12 -1.24 -1.23", "O 0.85 0.42 -0.91", "H 1.85 -2.75 -1.13", "O -0.98 -2.91 -2.44", "H 0.50 -4.71 -1.04", "O -3.20 -2.98 -1.02", "Si -3.25 0.97 -2.00", "O 1.45 -4.51 -1.00", "O 2.26 -1.87 -1.21", "Si -2.22 -3.85 -2.00", "O -1.48 -5.08 -1.26", "H 1.07 1.91 -1.08", "Si 1.57 -0.57 -1.93", "O -1.92 1.75 -2.45", "O -4.13 1.98 -1.05", "O 0.57 -0.98 -3.17"]}}, "orbital_levels_from_the_vacuum_eV": {"about": "A thin slab's edges differ from a thick crystal's, and may be those of either face. An empty level within 1.2 eV of the vacuum is left out.", "r²SCAN+rVV10": {"clean_slab_over_the_whole_zone": {"highest_filled": -8.37, "lowest_empty": -1.91}, "free_adsorbate": {"highest_filled": -5.28}, "with_the_adsorbate_on_the_mesh": {"highest_filled": -6.73, "shares_of_those_on_the_adsorbate": [0.2]}}, "HSE06": {"clean_slab_over_the_whole_zone": {"highest_filled": -9.29, "lowest_empty": -1.64}, "free_adsorbate": {"highest_filled": -6.07}, "with_the_adsorbate_on_the_mesh": {"highest_filled": -7.52, "shares_of_those_on_the_adsorbate": [0.23]}}}, "runs_below": "They are those on the slab with its adsorbate, and any that ran out of memory. The references' had like inputs, and are left out with their warnings. The first steps were stopped after six on purpose, which the DFT code can call a failure.", "run_times": ["search for poses with the learned potential PET-MAD-S 1.6.0 and D3 (157 atoms): 2,141 s on 16 vCPUs (AMD EPYC).", "r²SCAN+rVV10 first steps from several poses in the DFT code, 3 runs (157 atoms): 173 to 400 s each on 8 vCPUs (AMD EPYC).", "r²SCAN+rVV10 relaxation, 3 runs (157 atoms): 47 to 210 s each on 8 vCPUs (AMD EPYC).", "r²SCAN+rVV10 single point, 3 runs (157 atoms): 140 to 295 s each on 8 vCPUs (AMD EPYC).", "rev-vdW-DF2 and RPBE single points (157 atoms): 52 s on 8 vCPUs (AMD EPYC).", "HSE06 single point (157 atoms): 20 s on one H200.", "ωB97M-V single point (157 atoms): 25 s on one H100."]}